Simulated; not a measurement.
{"formula": "Co3Si7", "space_group": "Im-3m", "property": "elastic stiffness", "method": {"name": "r²SCAN, from the stresses under strains of about 1% with the atoms relaxed, at 0 K", "program": "dft", "known_error": "In our tests of r²SCAN on semiconductors and insulators without moments, the bulk modulus was typically 6% from the measured one (167 crystals), and the shear modulus 4%, mostly too high (57)."}, "notes": ["The constants are the independent ones, in Voigt's notation.", "The first three moduli are a polycrystal's, as Hill's means of Reuss's and Voigt's bounds, and they give the sound speeds and the Debye temperature. The hydrostatic bulk modulus is a single crystal's, in the limit of zero pressure. The minimum conductivity is Cahill's estimate of what vibrations alone would carry in the same solid fully disordered, at high temperature, and isn't the crystal's.", "An elastically stable crystal can still have unstable vibrations.", "The remaining notes are on the crystal's structure and ground state.", "r²SCAN puts the magnetic metals Cr, Fe and Co too low in energy beside many of their compounds, so one that has been made can seem unstable, most of all where that element is among its competing phases.", "In an intermetallic compound, boride, carbide or silicide of a transition metal, the gap in r²SCAN can be too wide as well as too narrow."], "values": {"bulk_modulus_GPa": 185, "shear_modulus_GPa": 121, "young_modulus_GPa": 299, "poisson_ratio": 0.23, "elastically_stable": true, "elastic_constants_GPa": {"C11": 360, "C12": 98.4, "C44": 116}, "density_g_per_cm3": 5.01, "hydrostatic_bulk_modulus_GPa": 185, "bulk_modulus_bounds_GPa": [185, 185], "shear_modulus_bounds_GPa": [121, 122], "universal_anisotropy_index": 0.02, "bulk_over_shear_modulus": 1.53, "young_moduli_along_x_y_z_GPa": [317, 317, 317], "linear_compressibilities_along_x_y_z_per_TPa": [1.8, 1.8, 1.8], "longitudinal_sound_speed_km_per_s": 8.32, "transverse_sound_speed_km_per_s": 4.92, "mean_sound_speed_km_per_s": 5.45, "debye_temperature_K": 702, "minimum_lattice_thermal_conductivity_W_per_m_K": 1.9}, "structure": {"cell": {"a": 7.91}, "sites": [["Co", "12e", 0.3428, 0, 0], ["Si", "12d", 0.25, 0, 0.5], ["Si", "16f", 0.1656, 0.1656, 0.1656]], "relaxed_in": "r²SCAN", "starting_structure": "a guess, made by putting other elements into a known structure and scaling its cell"}, "ground_state": {"method": "r²SCAN", "program": "dft", "energy_above_hull_meV_per_atom": 125, "magnetic_order": "none"}, "run_times": {"this_property": ["r²SCAN relaxation in a fixed cell for the elastic constants, 2 runs (20 atoms, 10×10×10 k-mesh, 4 steps): 1.7 to 2.6 min each on 16 vCPUs (AMD EPYC)."]}}